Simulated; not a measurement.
{"material": "amorphous Ta₈₁Nb₁₉ oxide", "family": "optical oxide films and glasses", "design": {"base": "Ta", "second": "Nb", "second_percent": 19, "third": null, "third_percent": 0, "fourth": null, "fourth_percent": 0}, "nominal_atomic_percent": {"Nb": 5.43, "O": 71.43, "Ta": 23.14}, "method": "One cell of this glass, which learned potentials quenched from the melt and DFT then relaxed. One cell's values scatter about the glass's. Springs kept the hot anions from pairing. So fast a quench leaves more disorder than a real glass has, and the composition may really crystallise or unmix. VASP then calculated the cells in r²SCAN+rVV10 at one k-point, without spin. A cell counts as relaxed if no force is over 0.15 eV/Å. A learned potential proposes how the ions follow a strain or a field, and directions in which it slides are pinned. That can leave one cell's modulus a fifth too high. The moduli are Voigt's averages, an upper bound. Neighbours are counted within 1.32 times the cation's usual distance to its three nearest anions, and their means are over the cations. The mean bond length averages each kind of bond's median. The formation energy is from the elements' crystals and molecules, whose runs had their own cutoff and k-meshes, with no correction. The electrons' responses are plain r²SCAN's. The spectrum is of independent electrons on a finer mesh, with the empty bands raised by HSE06's shift. Tauc's line is fitted where α is 30,000 to 200,000 per cm, and no gap is given where it ends well below the cells' lowest transitions. The index is at 633 nm, from ε∞ in a finite field, with that spectrum's dispersion.", "check_against_measurements": {"summary": "Against measurements on dense films and bulk glasses of oxides and oxynitrides, this method's mean error, and its root-mean-square error in a change, were: density 1% low and 5% (45 cases); Young's modulus 18% low and 21% (29 cases); index 1% high and 3% (34 cases); dielectric constant κ 3% low and 37% (76 cases); Tauc gap 13% low and 23% (31 cases, and 1 with no value). Over amorphous materials of all sorts, they were 1% high and 2% for 50 bond lengths, and 1% high and 13% for 53 coordination numbers. No formation energy or thermal conductivity was compared.", "properties": {"density": {"bar": "met", "least_change_taken_as_resolved": "12%"}, "Young's modulus": {"bar": "missed, with an error in a change of 21% (23% among films), against a bar of 11% and 64% for predicting no change", "least_change_taken_as_resolved": "26%"}, "refractive index": {"bar": "missed, with an error in a change of 4.1% among films, against a bar of 3.5% and 19% for predicting no change", "least_change_taken_as_resolved": "7%"}, "dielectric constant κ": {"bar": "missed, with an error in a change of 37% (45% among films), against a bar of 15% and 90% for predicting no change", "least_change_taken_as_resolved": "57%"}, "Tauc gap": {"bar": "missed, with an error in a change of 23%, against a bar of 9% and 39% for predicting no change", "least_change_taken_as_resolved": "26%"}, "mean bond length": {"bar": "missed, with an error in a change of 2.7% among films, against a bar of 2% and 22% for predicting no change", "least_change_taken_as_resolved": "4%"}, "mean coordination number": {"bar": "missed, with an error in a change of 13% (15% among films), against a bar of 10% and 69% for predicting no change", "least_change_taken_as_resolved": "17%"}}}, "atoms_in_the_cell": {"Nb": 5, "O": 70, "Ta": 23}, "density_g_per_cm3": 7.141, "youngs_modulus_gpa": 116.091, "mean_coordination": 5.75, "mean_bond_length_angstrom": 1.967, "formation_energy_ev_per_atom": -3.013, "static_dielectric_constant": 21.073, "refractive_index": 2.167, "tauc_gap_ev": 4.459, "bulk_modulus_gpa": 87.074, "shear_modulus_gpa": 45.426, "electronic_dielectric_constant": 4.486, "hse06_gap_between_levels_at_gamma_ev": 4.598, "failures": [], "structure_from_the_learned_potential": {"cubic_cell_side_angstrom": 11.053, "positions_angstrom": {"Nb": [[8.075, 1.464, 4.048], [5.258, 3.191, 3.115], [8.099, 10.094, 0.918], [5.519, 10.896, 2.774], [8.024, 3.639, 10.665]], "O": [[3.676, 9.031, 0.337], [7.63, 0.012, 2.7], [3.941, 2.143, 6.459], [9.994, 4.479, 3.801], [0.555, 3.146, 2.14], [7.525, 5.355, 11.029], [0.887, 0.258, 1.763], [9.379, 6.123, 1.549], [6.009, 1.47, 3.985], [8.54, 2.959, 5.26], [9.402, 9.139, 5.76], [5.458, 8.773, 9.394], [9.167, 0.617, 0.757], [9.863, 9.331, 0.177], [9.25, 9.444, 8.41], [5.235, 6.181, 9.29], [7.383, 4.844, 6.223], [3.024, 3.683, 10.693], [0.323, 10.846, 6.316], [2.347, 4.241, 5.558], [6.847, 4.063, 8.499], [7.708, 8.121, 10.836], [7.474, 10.545, 10.192], [9.146, 3.467, 9.137], [3.088, 0.95, 10.954], [5.112, 1.471, 1.678], [1.073, 5.885, 2.493], [8.199, 8.462, 2.296], [9.68, 1.585, 3.134], [4.695, 2.154, 9.235], [4.697, 4.595, 7.161], [2.672, 10.977, 8.071], [1.616, 8.742, 5.059], [5.61, 6.971, 0.969], [9.305, 3.347, 0.951], [3.434, 2.456, 3.54], [0.305, 4.845, 11.024], [6.799, 2.078, 6.987], [4.931, 4.504, 4.421], [3.623, 10.648, 2.536], [7.243, 5.944, 3.065], [5.358, 6.886, 6.323], [1.213, 5.04, 8.544], [7.251, 3.423, 3.195], [0.506, 2.075, 10.71], [11.036, 0.003, 8.847], [8.498, 0.318, 5.403], [3.178, 6.733, 4.208], [0.653, 6.165, 5.132], [0.055, 7.371, 9.56], [2.565, 0.273, 5.23], [6.094, 9.868, 1.341], [6.498, 2.609, 10.89], [1.801, 8.569, 2.199], [1.262, 8.706, 7.865], [4.785, 3.879, 1.455], [2.752, 6.581, 6.995], [0.71, 2.497, 5.02], [2.858, 6.976, 9.954], [10.568, 8.07, 3.444], [3.901, 9.139, 6.543], [5.335, 10.075, 4.499], [9.275, 1.511, 7.456], [6.753, 9.646, 7.266], [10.125, 4.246, 6.734], [7.524, 7.167, 8.213], [1.707, 2.378, 8.533], [8.965, 6.451, 4.991], [6.984, 8.215, 4.711], [1.41, 9.965, 10.529]], "Ta": [[5.225, 2.819, 7.602], [5.701, 8.889, 5.924], [8.09, 4.809, 4.42], [9.691, 10.759, 6.91], [3.703, 5.671, 5.595], [1.271, 7.444, 3.713], [4.496, 2.406, 0.109], [7.58, 6.799, 1.364], [1.722, 0.689, 9.422], [10.687, 1.609, 1.457], [2.153, 9.857, 6.455], [8.447, 3.201, 7.317], [4.604, 7.614, 10.588], [2.368, 10.064, 1.299], [8.857, 8.156, 4.317], [0.221, 4.358, 5.305], [10.789, 4.852, 1.753], [2.57, 2.117, 5.111], [7.339, 8.986, 9.097], [1.684, 6.884, 8.547], [1.352, 3.702, 9.913], [6.275, 5.856, 7.805], [10.84, 9.232, 9.7]]}}, "structure_relaxed_by_dft": {"cubic_cell_side_angstrom": 11.014, "positions_angstrom": {"Nb": [[8.044, 1.455, 4.05], [5.267, 3.199, 3.092], [8.043, 10.074, 0.921], [5.483, 10.863, 2.774], [7.999, 3.626, 10.624]], "O": [[3.667, 9.018, 0.32], [7.59, 0.015, 2.693], [3.932, 2.127, 6.425], [9.961, 4.462, 3.777], [0.571, 3.135, 2.138], [7.481, 5.33, 11.001], [0.851, 0.24, 1.755], [9.334, 6.102, 1.546], [5.981, 1.478, 3.992], [8.507, 2.965, 5.243], [9.417, 9.098, 5.758], [5.4, 8.731, 9.343], [9.106, 0.638, 0.743], [9.792, 9.296, 0.188], [9.198, 9.4, 8.4], [5.221, 6.134, 9.293], [7.362, 4.842, 6.237], [3.002, 3.656, 10.604], [0.349, 10.846, 6.279], [2.356, 4.218, 5.534], [6.843, 4.035, 8.501], [7.638, 8.099, 10.804], [7.407, 10.53, 10.156], [9.16, 3.468, 9.122], [3.059, 0.915, 10.943], [5.118, 1.47, 1.665], [1.099, 5.86, 2.476], [8.166, 8.45, 2.303], [9.651, 1.576, 3.135], [4.67, 2.093, 9.204], [4.693, 4.571, 7.145], [2.673, 10.928, 8.057], [1.604, 8.702, 5.054], [5.561, 6.923, 1.013], [9.285, 3.344, 0.96], [3.435, 2.457, 3.503], [0.32, 4.845, 10.966], [6.796, 2.066, 6.956], [4.946, 4.496, 4.414], [3.597, 10.646, 2.543], [7.214, 5.935, 3.075], [5.345, 6.855, 6.298], [1.184, 5.013, 8.45], [7.247, 3.403, 3.153], [0.508, 2.057, 10.662], [10.977, 10.997, 8.792], [8.492, 0.306, 5.39], [3.2, 6.73, 4.184], [0.673, 6.143, 5.104], [0.018, 7.306, 9.529], [2.589, 0.257, 5.193], [6.044, 9.818, 1.339], [6.482, 2.584, 10.843], [1.827, 8.554, 2.19], [1.226, 8.678, 7.844], [4.772, 3.883, 1.424], [2.758, 6.561, 6.978], [0.699, 2.479, 5.001], [2.824, 6.934, 9.936], [10.548, 8.036, 3.408], [3.89, 9.088, 6.531], [5.317, 10.039, 4.498], [9.267, 1.516, 7.43], [6.723, 9.676, 7.251], [10.085, 4.254, 6.718], [7.49, 7.164, 8.185], [1.662, 2.348, 8.452], [8.968, 6.422, 5.001], [6.987, 8.187, 4.725], [1.377, 9.925, 10.483]], "Ta": [[5.214, 2.784, 7.581], [5.684, 8.857, 5.915], [8.076, 4.809, 4.411], [9.689, 10.722, 6.908], [3.714, 5.661, 5.584], [1.3, 7.418, 3.684], [4.478, 2.397, 0.105], [7.536, 6.796, 1.352], [1.696, 0.682, 9.396], [10.63, 1.612, 1.456], [2.146, 9.836, 6.434], [8.435, 3.204, 7.302], [4.574, 7.562, 10.567], [2.367, 10.061, 1.275], [8.853, 8.129, 4.3], [0.233, 4.341, 5.292], [10.758, 4.838, 1.736], [2.569, 2.113, 5.074], [7.269, 8.983, 9.043], [1.653, 6.858, 8.513], [1.321, 3.685, 9.828], [6.259, 5.821, 7.792], [10.774, 9.169, 9.669]]}}, "run_times": ["melt and quench on the learned potential PET-MAD-S 1.6 (with VASP's single points, to correct its pressure), 6 runs (98 atoms): 6,843 to 9,165 s each on 4 vCPUs (AMD EPYC).", "r²SCAN+rVV10 relaxation in VASP, 6 runs (98 atoms): 529 to 1,696 s each on 16 vCPUs (AMD EPYC, Intel Xeon).", "r²SCAN response to a field in VASP, 4 runs (98 atoms): 1,409 to 3,408 s each on 16 vCPUs (AMD EPYC, Intel Xeon).", "r²SCAN+rVV10 force constants in VASP, 4 runs (98 atoms): 798 to 2,460 s each on 16 vCPUs (AMD EPYC, Intel Xeon).", "r²SCAN+rVV10 elastic constants in VASP, 6 runs (98 atoms): 886 to 1,674 s each on 16 vCPUs (AMD EPYC, Intel Xeon).", "HSE06 levels in VASP, 4 runs (98 atoms): 266 to 953 s each on 16 vCPUs (AMD EPYC, Intel Xeon).", "r²SCAN optical spectrum in VASP, 4 runs (98 atoms): 605 to 1,630 s each on 16 vCPUs (AMD EPYC, Intel Xeon).", "r²SCAN response to a field in VASP (again, by damped steps, as the Born charges had missed their sum rule) (98 atoms): 4,775 s on 16 vCPUs (AMD EPYC)."]}